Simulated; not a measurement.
{"property": "capture of carriers at a defect's level", "host": "tetragonal SrTiO₃", "formula": "SrTiO3", "space_group": "I4/mcm", "defect": "Rh on a site of Ti", "symbol": "Rh_Ti", "level": "(+1/0)", "series": ["Capture at the levels of Rh_Ti in tetragonal SrTiO₃", "Capture at the (+1/0) level of Rh_Ti in tetragonal SrTiO₃, alone and with a neighbouring defect", "Capture at the (+1/0) level of defects on a site of Ti in tetragonal SrTiO₃", "Capture at the (+1/0) level of Rh on a cation's site, in several hosts"], "method": "Every value is calculated by DFT, and not measured, in our plane-wave PAW DFT code. Each is under its method's name: the screened hybrid HSE06; DD-r²SCAN, which is r²SCAN with a share of 1/ε∞ = 0.177 of unscreened exact exchange; the middle-range hybrid HISS; or plain r²SCAN, whose gap is too narrow. The cell has 130 sites, on r²SCAN's lattice, with one mean-value k-point and smooth cutoffs centred on 510 eV (HSE06 and HISS) and 540 eV (DD-r²SCAN and r²SCAN). Each charge's start came from a search of many sites, shapes and spins in r²SCAN and HSE06. HSE06 relaxed those starts. To find two states that a downhill path joins, one charge's structure is then given the other charge and relaxed. Each method relaxed both states at those spins, and followed each along the line through the minima, with closed shells kept unpolarised. Lower electronic states were searched for at both minima's structures, and not at the other points. The points take a looser SCF tolerance than the default, which moved a test's energy by under 0.2 meV. Where the carrier leaves its orbital on the defect, the difference of the two curves is extended as a straight line. Levels have Kumagai and Oba's correction (Phys. Rev. B 89, 195205), and count from that method's own band edges. The ions beyond the cell are added, as a second vibration that a point charge displaces, to the relaxation energies, Huang–Rhys factors, light, barriers and cross-sections. Cross-sections follow Alkauskas, Yan and Van de Walle (Phys. Rev. B 90, 075202), on each method's anharmonic curves. All take HSE06's electron–phonon coupling with the bands within 26 meV of the edge, uncorrected for the cell's charge, and a point charge's Sommerfeld factor at HSE06's harmonic mean mass. That analysis is by our own code. There is no spin–orbit coupling, dispersion term, vibrational entropy or narrowing of the gap by vibrations.", "lab_check": {"result": "This kind missed most of the marks that were set before it was compared with measurements. Only its levels passed. The figures are HSE06's, mostly for Si, Ge and GaN, and no gate oxide or silicon nitride was checked.", "levels": "Passed in HSE06 and DD-r²SCAN, and missed in the other two. 55 of 57 were found, and missed by 0.13 eV on average (10% of the gap), and by up to 0.67. DD-r²SCAN's missed by 0.13, HISS's by 0.18 and r²SCAN's by 0.28. Differences within a host missed by 0.14 eV, which is 90% of their mean size, though those over 0.2 eV had the right sign in 93% of pairs. The only three in oxides (Ga₂O₃ and ZnO) were all about 0.4 eV too shallow (34 to 71% of their depth). HSE06's gaps of GaN and AlN are 8% too narrow, and the other hybrids' 5 to 16% too wide. Oxides' gaps may be further off.", "relaxation_energies": "Missed. 20 were too large by 0.17 eV on average (53% of the measured mean), as an offset and not a factor, and the other hybrids' were larger still. In GaN about 0.07 eV of that comes from how the measured ones are defined. Changes within a host were good to 28%, and those over 0.1 eV had the right sign in 96% of pairs. Ten phonon energies were 37% too low, largely as they leave out the ions beyond the cell.", "light": "Missed. All 16 energies were too low, by 0.45 eV on average (17%; DD-r²SCAN's missed by 12% and HISS's by 11%) and by up to 1.3 in ZnO, though changes over 0.2 eV within a host all had the right sign. Ten widths in GaN were within 11% on average, but their order was unreliable.", "cross_sections": "Missed badly. 30 of 44 got a value. The 16 that release under three times their relaxation energy were off by a median factor of 10, and by up to 10⁵. The other 14 were off by a median factor of about 6,000, and by up to 10¹⁰ or more, nearly all too low, as were all 7 at attractive centres.", "barriers": "Missed. The cross-sections' own had a value for only 11, which missed by 0.02 eV on average, or as much as their size. Of the 16 classical barriers on the curves, 8 were under 0.1 eV, and the rest were 0.12 to 2.3 eV. So a high barrier or a small cross-section here doesn't show that the real capture is slow."}, "known_error": "A random sample, of 69 levels of 25 defects, was repeated in HSE06 in a cell about twice as large, at one k-point. In gaps over 2 eV the levels moved by 0.3% of the gap on average, the relaxation energies by 1.5% of their mean and the barriers by 5% of theirs. In narrower gaps those were 1.3%, 7% and 27%, the last mostly in a few cases. Cross-sections typically moved under twofold, but at worst by over 10⁵ (in Ge). By the later, fuller set of those repeats, about one in nine distances between the minima, and one in seven Huang–Rhys factors, moved by 10% or more. Searching 26 crossings in all coordinates changed their barriers by about 20% of their mean, and lowered 5 by over 0.1 eV. In a small cell, VASP's HSE06 repeated 172 sums of the two relaxation energies to 0.3% of their mean in the wider gaps, and to 0.5% in the narrower. In one more it ended in another electronic state, and was 55% higher. A barrier that rests on an extended curve is rough. Searching 47 defects again, with three times the random moves, found a state that was over 0.1 eV lower at 5 of their 154 stable charges (3%), all in oxides.", "definitions": "Q is the mass-weighted distance along the straight line from the higher charge's minimum (x = 0) to the lower's (x = 1). A charge's relaxation energy is its energy at the other's structure above its own minimum. Its phonon energy is from the cell's curvature along Q about that minimum, and its Huang–Rhys factor counts the phonons in its relaxation. A barrier on the curves is the least classical energy at which the two states meet, with the carrier at its band's edge. Tunnelling or a crossing off the line can make a real activation energy far lower, and a repulsive centre's field adds to it. Marcus's is (released − λ)²/4λ, for the mean relaxation energy λ, where the two are within twofold. A capture is inverted if it releases more than the final charge's relaxation energy. Light's energies are vertical ones, between the level and that band's edge. They're given where they lie in the gap and both charges keep the carrier on the defect, and don't show that it glows. A width is at half height, for a Gaussian. It takes one vibration along the line for all those in the cell, and so is narrower than they would give wherever soft and stiff ones both take part. A cross-section is for direct capture by many phonons alone, into one final structure, and is the coefficient over √(3kT/m), with the density-of-states mass. It leaves out capture through excited or hydrogen-like states, other vibrations, Auger capture and light, so a real one can be far larger. The carrier is taken to be in its band, though many oxides trap holes by themselves. A host's atom between the sites, with an empty site beside it, has sometimes just swung aside by about 1 Å, with its bonds whole. A small v is a vacancy.", "notes_with_values_in_HSE06_unless_they_name_another_method": ["This host has a very soft polar vibration, so its values depend more than most on the cell and the lattice.", "Some of these results are doubtful; see the notes after them."], "band_gap_eV": {"HSE06": 3.35, "DD-r²SCAN": 3.75, "HISS": 4.06, "r²SCAN": 2.3}, "level_above_valence_band_eV": {"HSE06": 0.95, "DD-r²SCAN": 1.16, "HISS": 1.11, "r²SCAN": 0.59}, "distance_between_the_minima_u½Å": {"HSE06": 1.76, "DD-r²SCAN": 1.7, "HISS": 1.61, "r²SCAN": 1.56}, "longest_move_of_an_atom_Å": {"HSE06": 0.1, "DD-r²SCAN": 0.1, "HISS": 0.1, "r²SCAN": 0.08}, "part_of_each_relaxation_energy_from_ions_beyond_the_cell_eV": 0.31, "states": [{"charge": 1, "net_spin_μB": 2, "structure_in_HSE06": "One Rh lies on a 6-fold site of Ti, with 6 O at 1.86 to 1.99 Å.", "relaxation_energy_eV": {"HSE06": 0.84, "DD-r²SCAN": 0.84, "HISS": 0.94, "r²SCAN": 0.68}, "phonon_energy_meV": {"HSE06": 39, "DD-r²SCAN": 40, "HISS": 47, "r²SCAN": 37}, "Huang_Rhys_factor": {"HSE06": 17.0, "DD-r²SCAN": 16.0, "HISS": 17.0, "r²SCAN": 13.0}}, {"charge": 0, "net_spin_μB": 1, "structure_in_HSE06": "One Rh lies on a 6-fold site of Ti, with 6 O at 1.93 to 2.00 Å.", "relaxation_energy_eV": {"HSE06": 0.89, "DD-r²SCAN": 0.89, "HISS": 1.0, "r²SCAN": 0.74}, "phonon_energy_meV": {"HSE06": 40, "DD-r²SCAN": 42, "HISS": 48, "r²SCAN": 39}, "Huang_Rhys_factor": {"HSE06": 18.0, "DD-r²SCAN": 17.0, "HISS": 18.0, "r²SCAN": 14.0}}], "electron_capture": {"reaction": "Rh_Ti(+1) + e⁻ → Rh_Ti(0)", "centre": "attractive", "energy_released_eV": {"HSE06": 2.41, "DD-r²SCAN": 2.59, "HISS": 2.95, "r²SCAN": 1.72}, "barrier_rests_on_an_extended_curve_in": "HSE06, DD-r²SCAN, HISS and r²SCAN", "Marcus's_barrier_eV": {"HSE06": 0.69, "DD-r²SCAN": 0.86, "HISS": 1.01, "r²SCAN": 0.36}, "emitted_light_eV": {"HSE06": 1.51, "DD-r²SCAN": 1.7, "HISS": 1.95, "r²SCAN": 0.98}, "its_width_at_0_K_eV": {"DD-r²SCAN": 0.54, "HISS": 0.58, "r²SCAN": 0.5}, "absorbed_light_that_frees_the_carrier_eV": {"HSE06": 3.24, "DD-r²SCAN": 3.43, "HISS": 3.88}, "doubts_on_the_cross_section": "The coupling is that of one of several orbitals of nearly the same energy, so the carrier's own may differ. An attractive centre often captures much faster through its hydrogen-like states.", "direct_multiphonon_cross_section_at_300_K_cm²": {"HSE06": 4.3e-22, "DD-r²SCAN": 3.7e-23, "HISS": 3e-24, "r²SCAN": 1.8e-19}, "its_range_among_the_hybrids_in_decades": 2.2, "in_HSE06": {"coupling_eV_per_u½Å": 0.0035, "coupling_taken_at": "Rh_Ti(0)", "Sommerfeld_factor_at_300_K": 1.2, "coefficient_at_300_K_cm³_per_s": 4.9e-15, "cross_section_cm²": {"150 K": 1.5e-22, "450 K": 1.8e-21}, "its_activation_energy_near_300_K_eV": 0.07}}, "hole_capture": {"reaction": "Rh_Ti(0) + h⁺ → Rh_Ti(+1)", "centre": "neutral", "energy_released_eV": {"HSE06": 0.95, "DD-r²SCAN": 1.16, "HISS": 1.11, "r²SCAN": 0.59}, "barrier_rests_on_an_extended_curve_in": "HSE06, DD-r²SCAN, HISS and r²SCAN", "barrier_on_the_curves_eV": {"HSE06": 0.0, "DD-r²SCAN": 0.03, "HISS": 0.01, "r²SCAN": 0.0}, "Marcus's_barrier_eV": {"HSE06": 0.0, "DD-r²SCAN": 0.03, "HISS": 0.01, "r²SCAN": 0.01}, "emitted_light_eV": {"HSE06": 0.11, "DD-r²SCAN": 0.32, "HISS": 0.17}, "absorbed_light_that_frees_the_carrier_eV": {"HSE06": 1.84, "DD-r²SCAN": 2.06, "HISS": 2.11, "r²SCAN": 1.32}, "doubts_on_the_cross_section": "The coupling was taken at a minimum beyond the stretch over which the curves follow one orbital, so it may be another orbital's. The coupling is that of one of several orbitals of nearly the same energy, so the carrier's own may differ. A value over 1.3e-14 cm² passes what s-wave scattering allows at 300 K, so it only shows that the capture is very fast.", "direct_multiphonon_cross_section_at_300_K_cm²": {"HSE06": 2.6e-14, "DD-r²SCAN": 1.3e-14, "HISS": 1.9e-14, "r²SCAN": 2e-14}, "its_range_among_the_hybrids_in_decades": 0.3, "in_HSE06": {"coupling_eV_per_u½Å": 0.048, "coupling_taken_at": "Rh_Ti(+1)", "Sommerfeld_factor_at_300_K": 1.0, "coefficient_at_300_K_cm³_per_s": 1.7e-07, "cross_section_cm²": {"150 K": 3.8e-14, "450 K": 2e-14}, "its_activation_energy_near_300_K_eV": -0.02}}, "agreement_between_methods": {"the_level_lies": {"in the gap's lower half": "HSE06, DD-r²SCAN, HISS and r²SCAN"}, "the_lower_barrier_on_the_curves_is": {"the hole's": "HSE06, DD-r²SCAN, HISS and r²SCAN"}, "the_electron's_capture_is": {"inverted": "HSE06, DD-r²SCAN, HISS and r²SCAN"}, "the_hole's_capture_is": {"inverted": "HSE06, DD-r²SCAN and HISS", "not inverted": "r²SCAN"}, "range_of_λ_among_the_hybrids_as_percent_of_its_mean": 11}, "atoms_in_HSE06": {"orbital_that_takes_the_carrier": "By Löwdin's projections at x = 0.5 and one k-point, which can make like atoms differ, it has 50% on Rh1 (mostly d), 14% on O1 (mostly p), 13% on O2 (mostly p) and 6% on O4 (mostly p), and 2% on the half of the atoms that is furthest from the defect.", "bonds_and_near_distances_that_change_most_Å_from_+1_to_0": ["Ti2–O2 2.135 → 1.953", "Ti3–O1 2.162 → 2.006", "O2–Rh1 1.865 → 1.964", "Ti2–O7 1.846 → 1.940", "Ti1–O4 2.005 → 1.917", "O1–Rh1 1.855 → 1.943"], "columns": "atom | place at x = 0, in Å from the defect's middle | move to x = 1, in Å | moments at x = 0 and 1, in μB | Bader charges likewise", "nearest_atoms": ["Rh1 | 0.00 0.00 0.00 | 0.00 0.00 0.00 | 1.12 0.65 | 1.93 1.73", "O1 | -1.23 1.39 0.02 | -0.08 0.04 0.01 | 0.31 0.09 | -1.11 -1.23", "O2 | 1.27 -1.36 -0.07 | 0.07 -0.07 -0.02 | 0.29 0.07 | -1.12 -1.24", "O3 | 0.00 -0.07 1.95 | 0.01 -0.02 -0.02 | 0.05 0.10 | -1.22 -1.23", "O4 | -1.44 -1.31 -0.07 | -0.02 -0.05 0.00 | 0.04 -0.01 | -1.22 -1.25", "O5 | 1.48 1.33 0.05 | 0.00 0.03 0.00 | 0.02 -0.01 | -1.24 -1.25", "O6 | 0.02 0.07 -1.99 | 0.00 0.01 0.01 | 0.02 0.05 | -1.24 -1.25", "Sr1 | 2.73 0.01 -1.95 | 0.00 -0.01 0.02 | 0.01 0.00 | 1.64 1.64", "Sr2 | 2.72 0.00 2.00 | -0.01 0.00 -0.01 | 0.01 0.00 | 1.64 1.64", "Sr3 | -0.04 -2.77 -1.93 | 0.00 0.01 0.02 | 0.01 0.00 | 1.65 1.64", "Sr4 | -0.03 2.78 -1.95 | -0.01 -0.02 0.03 | 0.01 0.00 | 1.65 1.64", "Sr5 | -2.79 -0.01 -1.94 | 0.01 0.01 0.02 | 0.01 0.00 | 1.64 1.64", "Sr6 | -0.03 -2.76 1.99 | -0.01 0.01 -0.01 | 0.01 0.00 | 1.65 1.64", "Sr7 | -2.76 -0.01 1.99 | 0.01 0.01 -0.02 | 0.01 0.00 | 1.65 1.64", "Ti1 | -2.77 -2.80 0.06 | 0.00 0.06 -0.01 | 0.00 0.00 | 2.40 2.40", "Ti2 | 2.81 -2.84 0.05 | -0.07 0.05 0.01 | 0.00 0.00 | 2.39 2.40", "Ti3 | -2.87 2.80 0.03 | 0.05 -0.05 0.01 | 0.00 0.00 | 2.39 2.40", "O7 | 4.21 -4.04 0.02 | -0.02 -0.03 0.01 | 0.00 0.00 | -1.32 -1.35"]}, "curves_in_HSE06": {"columns": "x | Q in u½Å | the cell's energy in eV above its own minimum, of Rh_Ti(+1) | of Rh_Ti(0). Brackets mark a point that the curve leaves out, as one charge's electrons are changing their state there or before it, and a dash one that wasn't obtained.", "points": ["-1.91 | -3.36 | 2.628 | –", "-1.45 | -2.55 | 1.425 | –", "-0.99 | -1.74 | 0.622 | –", "-0.50 | -0.89 | 0.153 | (1.283)", "0.00 | 0.00 | 0.000 | (0.580)", "0.25 | 0.44 | 0.035 | 0.329", "0.50 | 0.88 | 0.135 | 0.147", "0.75 | 1.32 | 0.299 | 0.037", "1.00 | 1.76 | 0.525 | 0.000", "1.49 | 2.62 | (0.986) | 0.150", "1.96 | 3.45 | – | 0.626", "2.41 | 4.24 | – | 1.433", "2.84 | 4.99 | – | 2.664"]}, "host_crystal": {"primitive_cell_Å": ["-5.5178 0.0000 0.0000", "0.0000 -5.5178 0.0000", "2.7589 2.7589 3.9129"], "supercell_matrix": [[-2, 1, 0], [-1, -1, 1], [2, 1, 3]], "nearest_image_Å": 12.3, "means_over_directions_in_r²SCAN": {"optical_permittivity": 5.65, "static_permittivity": 335.0, "mean_longitudinal_optical_phonon_meV": 91}, "masses_of_one_band_and_valley_in_HSE06": {"electron": {"density_of_states": 1.0, "harmonic_mean": 0.59}, "hole": {"density_of_states": 3.2, "harmonic_mean": 1.2}}}, "notes_on_the_results": {"notes_with_values_in_HSE06_unless_they_name_another_method": ["In HSE06 and r²SCAN the carrier changes its orbital on the defect between the minima. The curves keep to one orbital, so barriers beyond that change are less sure.", "In the search for starts, HSE06's perfect cell of this host gained energy by distorting, and a defect's two charges may take unequal parts of that gain."]}, "run_times": ["HSE06 relaxation and search for lower electronic states in our DFT code, 3 runs (130 atoms): 28 to 39 s each on one H100.", "HSE06 in our DFT code: both charges' relaxations, the points of both curves, and the searches for lower electronic states (130 atoms): 276 s on one H100.", "HSE06 relaxation of the perfect supercell, and band edges in the primitive cell, in our DFT code (130 atoms): 22 s on one H100.", "HSE06 electron–phonon couplings with the band edges in our DFT code (130 atoms): 155 s on one H100.", "DD-r²SCAN in our DFT code: both charges' relaxations, the points of both curves, and the searches for lower electronic states (130 atoms): 297 s on one H100.", "DD-r²SCAN relaxation of the perfect supercell, and band edges in the primitive cell, in our DFT code (130 atoms): 32 s on one H100.", "HISS in our DFT code: both charges' relaxations, the points of both curves, and the searches for lower electronic states (130 atoms): 342 s on one H100.", "HISS relaxation of the perfect supercell, and band edges in the primitive cell, in our DFT code (130 atoms): 38 s on one H100.", "r²SCAN in our DFT code: both charges' relaxations, the points of both curves, and the searches for lower electronic states (130 atoms): 1,090 s on 32 vCPUs (Intel Xeon).", "r²SCAN relaxation of the perfect supercell, and band edges in the primitive cell, in our DFT code (130 atoms): 18 s on 32 vCPUs (Intel Xeon)."]}